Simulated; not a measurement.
{"formula": "Bi2SF4", "space_group": "P4_2/mnm", "property": "infrared spectrum", "method": {"name": "r²SCAN, from the harmonic vibrations at Γ and the Born charges", "program": "dft", "known_error": "In our tests of r²SCAN on 200 measured infrared and Raman lines of 41 crystals, half of the frequencies were within 1.6% and nine in ten within 7%, soft ones worst, but no intensity was compared with a measurement."}, "notes": ["By symmetry, the optical modes are 3A1g + 3B1g + 3B2g + 3Eg, seen in Raman spectra alone; 2A2u + 7Eu, seen in infrared spectra alone; and A1u + 3A2g + 3B1u + B2u, seen in neither.", "The lines are at their harmonic, transverse frequencies, and a negative one is imaginary. Stability away from Γ wasn't calculated. Intensities are areas, averaged over directions and for a mole of the formula as it's written. A relative one has the largest as 100, and is null where symmetry forbids the line. Brackets give the direction of the field that is absorbed. Only the main shares of the kinetic energy are given.", "The values leave out spin–orbit coupling.", "The remaining notes are on the crystal's structure and ground state.", "Without spin–orbit coupling, the gap in r²SCAN of a compound of Pb, Bi or Po can be far wider than the real one, as it is in PbTe and Bi₂Te₃.", "With spin–orbit coupling a gap in r²SCAN is usually too narrow, so it needn't be nearer the real one than the gap without."], "caution": "Some of these results are doubtful; see the notes after them.", "structure": {"cell": {"a": 7.305, "c": 3.895}, "sites": [["Bi", "4f", 0.2839, 0.2839, 0], ["S", "2a", 0, 0, 0], ["F", "8i", 0.1642, 0.5899, 0]], "relaxed_in": "r²SCAN", "starting_structure": "a calculated one from the Alexandria database"}, "values": {"infrared_active_lines": 9, "strongest_line_cm-1": null, "as_calculated_for_the_unstable_structure": {"strongest_line_cm-1": null, "its_intensity_km_per_mol": null, "total_intensity_km_per_mol": 5244, "highest_polar_longitudinal_frequency_cm-1": 364, "lines": [{"frequency_cm-1": -89, "symmetry": "Eu (⊥ c)", "relative_intensity": 100, "raman_active": false, "kinetic_energy": "S 45%, Bi 29%, F 26%"}, {"frequency_cm-1": -70, "symmetry": "A2u (∥ c)", "relative_intensity": 51, "raman_active": false, "kinetic_energy": "F 50%, S 29%, Bi 20%"}, {"frequency_cm-1": -31, "symmetry": "B1u", "relative_intensity": null, "raman_active": false, "kinetic_energy": "Bi 98%"}, {"frequency_cm-1": 22, "symmetry": "B1g", "relative_intensity": null, "raman_active": true, "kinetic_energy": "Bi 100%"}, {"frequency_cm-1": 31, "symmetry": "Eg", "relative_intensity": null, "raman_active": true, "kinetic_energy": "Bi 100%"}, {"frequency_cm-1": 59, "symmetry": "A1g", "relative_intensity": null, "raman_active": true, "kinetic_energy": "Bi 100%"}, {"frequency_cm-1": 112, "symmetry": "Eu (⊥ c)", "relative_intensity": 8, "raman_active": false, "kinetic_energy": "Bi 80%"}, {"frequency_cm-1": 125, "symmetry": "A2g", "relative_intensity": null, "raman_active": false, "kinetic_energy": "Bi 80%, F 20%"}, {"frequency_cm-1": 143, "symmetry": "B2g", "relative_intensity": null, "raman_active": true, "kinetic_energy": "Bi 97%"}, {"frequency_cm-1": 167, "symmetry": "B1u", "relative_intensity": null, "raman_active": false, "kinetic_energy": "S 98%"}, {"frequency_cm-1": 169, "symmetry": "B1g", "relative_intensity": null, "raman_active": true, "kinetic_energy": "F 100%"}, {"frequency_cm-1": 178, "symmetry": "Eu (⊥ c)", "relative_intensity": 0, "raman_active": false, "kinetic_energy": "F 65%, S 27%"}, {"frequency_cm-1": 203, "symmetry": "Eu (⊥ c)", "relative_intensity": 2, "raman_active": false, "kinetic_energy": "F 58%, S 40%"}, {"frequency_cm-1": 203, "symmetry": "A1u", "relative_intensity": null, "raman_active": false, "kinetic_energy": "F 100%"}, {"frequency_cm-1": 204, "symmetry": "A2g", "relative_intensity": null, "raman_active": false, "kinetic_energy": "F 94%"}, {"frequency_cm-1": 207, "symmetry": "Eg", "relative_intensity": null, "raman_active": true, "kinetic_energy": "F 100%"}, {"frequency_cm-1": 219, "symmetry": "B1g", "relative_intensity": null, "raman_active": true, "kinetic_energy": "F 100%"}, {"frequency_cm-1": 229, "symmetry": "A2u (∥ c)", "relative_intensity": 2, "raman_active": false, "kinetic_energy": "S 65%, F 35%"}, {"frequency_cm-1": 230, "symmetry": "A1g", "relative_intensity": null, "raman_active": true, "kinetic_energy": "F 100%"}, {"frequency_cm-1": 256, "symmetry": "Eu (⊥ c)", "relative_intensity": 0, "raman_active": false, "kinetic_energy": "F 53%, S 46%"}, {"frequency_cm-1": 257, "symmetry": "B1u", "relative_intensity": null, "raman_active": false, "kinetic_energy": "F 99%"}, {"frequency_cm-1": 263, "symmetry": "Eg", "relative_intensity": null, "raman_active": true, "kinetic_energy": "F 100%"}, {"frequency_cm-1": 282, "symmetry": "B2g", "relative_intensity": null, "raman_active": true, "kinetic_energy": "F 97%"}, {"frequency_cm-1": 292, "symmetry": "Eu (⊥ c)", "relative_intensity": 4, "raman_active": false, "kinetic_energy": "F 96%"}, {"frequency_cm-1": 312, "symmetry": "B2u", "relative_intensity": null, "raman_active": false, "kinetic_energy": "F 100%"}, {"frequency_cm-1": 315, "symmetry": "A2g", "relative_intensity": null, "raman_active": false, "kinetic_energy": "F 86%"}, {"frequency_cm-1": 347, "symmetry": "Eu (⊥ c)", "relative_intensity": 2, "raman_active": false, "kinetic_energy": "F 78%, S 22%"}, {"frequency_cm-1": 374, "symmetry": "A1g", "relative_intensity": null, "raman_active": true, "kinetic_energy": "F 100%"}, {"frequency_cm-1": 394, "symmetry": "B2g", "relative_intensity": null, "raman_active": true, "kinetic_energy": "F 100%"}]}}, "ground_state": {"method": "r²SCAN", "program": "dft", "energy_above_hull_meV_per_atom": 52, "magnetic_order": "none"}, "notes_on_the_results": {"notes": ["The mode at 89i cm⁻¹ would give the strongest line if its frequency were real. No line or strength counts as a value, since the structure is unstable.", "The Born charges, as means over directions and each element's atoms, are 5.89 for Bi, −3.94 for S and −1.96 for F. A line's dipole needn't follow from the mean Born charges, since their principal values run from 4.35 to 7.36 for Bi, from −4.53 to −2.88 for S and from −2.75 to −0.87 for F.", "An imaginary frequency means that in r²SCAN the crystal would distort along that vibration. Moving the atoms along the vibration at 89i cm⁻¹ would lower the space group to Amm2 or Pmn2_1, or further, depending on how its components are combined."]}, "run_times": {"this_property": ["r²SCAN DFPT Γ-point phonons, permittivity and Born charges with their ground state (14 atoms, 72 k-points, 396-point k-mesh for the density and further k-points of its own for the field's response): 81 s on 16 vCPUs (Intel Xeon)."]}}